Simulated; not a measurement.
{"material": "amorphous Al₂O₃", "defect": "Ce in place of Al", "method": "These results are calculated by density functional theory, in the hybrid HSE06 unless a key names another functional. The film is modelled by 6 periodic cells, with no surface, which were chosen from 8 for a low energy and a wide gap. First the learned potential PET-MAD-S 1.6 quenched them from the melt at about 60 K/ps, with springs to keep hot anions from pairing. r²SCAN then aged each by keeping whichever of over 100 local disturbances lowered it, and r²SCAN+rVV10 relaxed it to zero stress. Plain r²SCAN then relaxed its atoms once more. Each site is a random Al atom of a cell. The film only relaxes about the defect, and isn't melted or annealed with it, so an impurity that was there during growth may be bonded otherwise. Our plane-wave PAW DFT code relaxed each charge at fixed volume and spin, first in r²SCAN (500 eV) from distorted starts and from the neighbouring charges' structures, and then in HSE06 (450 eV) from the best of those, at the k-point (¼, ¼, ¼), with Γ too for the band edges. Spin–orbit coupling and zero-point motion are left out. Charged cells have Kumagai and Oba's correction, and vertical levels that of Gake et al., both in our own code, with the film's dielectric constants from perturbation theory in r²SCAN, at Γ in one to three of its cells.", "known_error": "In our tests, mostly on vacancies, H and main-group guests in oxides and nitrides, a site's thermodynamic level in HSE06 moved by 0.05 eV in VASP at the same structures (root mean square), by 0.2 in a cell four times as large, and by 0.2 with 60% more starts, which moved a mean of six sites by 0.1. Most hardly moved, and a few by 1 eV or more. Those starts moved HSE06's vertical levels by 0.4 eV, and formation energies in both HSE06 and r²SCAN by 0.2, apart from two sites in Si₃N₄. Where we compared them, HSE06's gaps of such cells lay from about 1.5 eV under measured ones (SiO₂ and AlN) to about 1 over (Nb₂O₅), so whether a level near an edge is in a real film's gap isn't settled.", "check_against_measurements": "In HSE06, eleven vertical levels in amorphous oxides were 0.9 eV from measured absorption, photoemission and detrapping energies (root mean square), which misses our bar of 0.6, though an absorption also has the attraction that these leave out. The error in a change was 1.2 eV, against 2.1 for predicting none. HSE06's thermodynamic levels in two silicate glasses failed against redox potentials in melts: under 80% of pairs were in order, and changes were worse than predicting none. A melt compensates each charge and these cells don't, and the errors follow the defect's charge, by about 1 eV for each unit.", "definitions": "A level is the Fermi level at which two relaxed charges are equal in energy, whatever barrier lies between them. A vertical level keeps the atoms of its first charge, and has no attraction between electron and hole. Each method's edges are its own highest filled and lowest empty levels of the same cell with nothing added. They can be tail states, and they and the film's own traps can lie on the miscoordinated atoms that a fast quench leaves. U is the level at which a charge gains an electron less that at which it loses one. It is given only at sites where every carrier is on or beside the defect, and the spin on the Ce changes in both steps with no bond between anions made or broken, so its mean needn't be the difference of the mean levels. A carrier counts as spread if under about half of it lies in a sphere of 15 atoms' volume. So small a cell can't hold a shallow, hydrogen-like state. A state with no unpaired electron is spin-restricted. Each method has its own state of each charge, which is the lowest that it found, except that one with a spread carrier has to be 0.7 eV lower to count, and one with a carrier trapped elsewhere 0.5 eV. Charges that weren't tried can be lower, as the film itself can trap further carriers. A bond is any contact within 0.45 Å of the covalent radii's sum that no third atom bridges at over 80°. Formation energies have the Fermi level at the method's own valence edge, and exchange atoms with fcc Ce and fcc Al. They leave out what the glass itself gained, where undoing the defect shows a gain. If the Ce held all the change, its formal valence would be the charge plus 3. An atom's spin or share is that in its Voronoi cell.", "charges_tried": ["+1", "0", "−1"], "site": "2 of 6", "place_angstrom": [2.23, 0.08, 2.8], "bonds_of_the_Al_that_was_there_in_r2scan": "O at 1.72, O at 1.75, O at 1.79, O at 1.80 Å", "the_host_cells_atoms_by_number_of_bonds_in_r2scan": {"Al": {"4": 15, "5": 23, "6": 6}, "O": {"3": 53, "4": 13}}, "structure_before_relaxing_made_from_the_r2scan_host": {"lattice_angstrom": [[10.613, 0.201, -0.081], [0.205, 10.437, 0.081], [-0.082, 0.079, 10.507]], "positions_angstrom": {"Al1": [0.09, 1.56, 0.84], "Al2": [10.36, 4.73, 2.03], "Al3": [6.08, 9.12, 5.41], "Al4": [9.08, 7.19, 0.72], "Al5": [10.92, 10.19, 6.19], "Al6": [1.1, 4.56, 4.69], "Al7": [6.62, 8.23, 0.24], "Al8": [9.06, 8.56, 5.36], "Al9": [1.17, 6.33, 0.69], "Al10": [4.14, 3.89, 6.07], "Al11": [7.08, 5.2, 1.77], "Al12": [8.58, 2.74, 2.85], "Al13": [2.58, 0.48, 10.49], "Al14": [9.51, 4.34, 10.03], "Al15": [2.22, 7.5, 3.26], "Al16": [2.49, 2.92, 2.47], "Al17": [5.13, 1.25, 6.06], "Al18": [7.21, 7.86, 8.08], "Al19": [0.53, 5.56, 7.91], "Al20": [8.42, 10.6, 7.16], "Al21": [1.73, 3.21, 9.79], "Al22": [7.7, 0.56, 4.2], "Al23": [4.94, 3.39, 0.65], "Al24": [4.23, 6.46, 1.15], "Al25": [4.42, 6.78, 4.52], "Al26": [8.57, 10.39, 1.24], "Al27": [3.4, 0.84, 7.99], "Al28": [3.11, 9.39, 5.75], "Al29": [7.22, 7.48, 3.51], "Al30": [3.38, 5.25, 9.05], "Al31": [4.31, 8.61, 8.99], "Al32": [5.32, 0.55, 1.58], "Al33": [9.28, 2.84, 5.79], "Al34": [1.35, 7.0, 5.89], "Al35": [0.6, 8.96, 0.97], "Al36": [8.89, 1.88, 8.99], "Al37": [0.77, 8.59, 8.83], "Al38": [8.07, 4.79, 7.88], "Al39": [5.87, 0.5, 9.29], "Al40": [1.98, 2.05, 5.36], "Al41": [5.67, 2.74, 3.42], "Al42": [5.21, 6.2, 7.2], "Al43": [8.29, 5.3, 4.63], "O44": [8.32, 8.74, 7.01], "O45": [2.55, 9.13, 3.89], "O46": [5.61, 7.96, 4.1], "O47": [4.9, 7.86, 0.37], "O48": [7.68, 9.16, 4.2], "O49": [2.32, 1.61, 3.64], "O50": [1.3, 4.11, 2.92], "O51": [4.42, 4.56, 7.69], "O52": [2.65, 3.84, 5.13], "O53": [8.09, 3.51, 9.12], "O54": [4.93, 5.49, 5.53], "O55": [3.56, 0.18, 1.6], "O56": [6.92, 5.65, 3.52], "O57": [7.93, 7.68, 9.81], "O58": [6.89, 6.04, 7.9], "O59": [4.64, 10.19, 5.4], "O60": [0.76, 0.08, 1.77], "O61": [8.58, 7.0, 4.72], "O62": [9.1, 1.82, 7.19], "O63": [3.36, 1.94, 6.51], "O64": [9.35, 4.43, 3.54], "O65": [6.83, 9.94, 0.89], "O66": [7.57, 0.63, 8.7], "O67": [8.4, 4.39, 6.17], "O68": [5.33, 2.82, 5.15], "O69": [6.1, 9.01, 8.99], "O70": [10.71, 7.76, 10.08], "O71": [4.14, 6.87, 8.51], "O72": [3.13, 7.54, 5.64], "O73": [3.75, 6.57, 2.88], "O74": [10.49, 2.8, 9.6], "O75": [10.85, 8.54, 5.49], "O76": [1.85, 2.16, 0.93], "O77": [9.48, 8.92, 1.32], "O78": [8.15, 2.31, 4.53], "O79": [1.4, 6.33, 4.22], "O80": [1.78, 4.55, 8.55], "O81": [2.77, 6.14, 10.64], "O82": [0.5, 5.4, 6.19], "O83": [0.35, 2.83, 5.37], "O84": [1.73, 7.82, 1.67], "O85": [5.88, 7.9, 6.69], "O86": [1.59, 0.27, 5.76], "O87": [7.36, 7.29, 1.71], "O88": [10.36, 6.49, 1.81], "O89": [0.6, 4.6, 0.35], "O90": [8.48, 0.91, 2.59], "O91": [5.16, 1.19, 7.84], "O92": [9.6, 5.42, 8.55], "O93": [9.32, 0.88, 0.03], "O94": [9.36, 10.47, 5.44], "O95": [4.26, 3.12, 2.33], "O96": [1.21, 7.22, 7.77], "O97": [6.96, 3.41, 2.33], "O98": [9.81, 3.02, 1.61], "O99": [6.74, 0.37, 5.86], "O100": [2.28, 1.61, 9.1], "O101": [5.49, 5.13, 0.93], "O102": [5.94, 1.0, 3.18], "O103": [5.6, 1.76, 0.26], "O104": [8.56, 5.19, 0.74], "O105": [3.3, 9.5, 7.62], "O106": [3.5, 3.78, 10.14], "O107": [4.25, 10.33, 9.73], "O108": [1.6, 9.6, 10.1], "O109": [10.49, 9.99, 7.86], "Ce110": [2.23, 0.08, 2.8]}}, "gap_in_hse06_ev": 5.55, "gap_in_r2scan_ev": 4.45, "levels": [{"charges": "+1/0", "above_valence_edge_in_hse06_ev": 2.55, "below_conduction_edge_in_hse06_ev": 3.0, "above_valence_edge_in_r2scan_ev": 2.1}, {"charges": "0/−1", "above_valence_edge_in_hse06_ev": 5.91, "below_conduction_edge_in_hse06_ev": -0.36, "above_valence_edge_in_r2scan_ev": 4.71, "notes_on_hse06": ["Here it lies above the conduction edge, so charge −1 is at best metastable."]}], "vertical_levels": [{"from_charge": "+1", "to_charge": "0", "above_valence_edge_in_hse06_ev": 4.03, "below_conduction_edge_in_hse06_ev": 1.52}, {"from_charge": "0", "to_charge": "+1", "above_valence_edge_in_hse06_ev": 1.11, "below_conduction_edge_in_hse06_ev": 4.44}, {"from_charge": "−1", "to_charge": "0", "above_valence_edge_in_hse06_ev": 4.65, "below_conduction_edge_in_hse06_ev": 0.9}], "u_by_charge_in_hse06_ev": {"0": 3.36}, "states_in_hse06": [{"charge": "+1", "unpaired_electrons": 0, "lowest_of_the_charges_tried_at_fermi_levels": "below 2.55 eV", "formation_energy_in_r2scan_ev": -1.63, "correction_included_in_hse06_ev": 0.49, "bonds_of_the_added_Ce": "O at 1.98, O at 2.15, O at 2.19, O at 2.22, O at 2.42, O at 2.48 Å", "unpaired_electrons_tried_in_either_method": [0], "starts": {"HSE06": 1, "r²SCAN": 9}, "largest_force_ev_per_angstrom": 0.034, "relaxed_positions_of_atoms_that_moved_over_0.15_angstrom": {"Al1": [0.05, 1.65, 0.65], "Al2": [10.6, 4.65, 2.09], "Al4": [9.14, 7.22, 0.5], "Al9": [1.24, 5.99, 0.31], "Al10": [4.15, 4.17, 5.86], "Al11": [7.25, 5.21, 1.76], "Al12": [8.57, 2.46, 2.68], "Al15": [1.87, 6.82, 2.83], "Al16": [2.65, 2.89, 2.44], "Al20": [8.24, 10.69, 7.12], "Al24": [4.34, 6.34, 1.14], "Al25": [4.07, 7.03, 4.38], "Al28": [3.22, 9.3, 5.87], "Al31": [4.21, 8.58, 9.4], "Al35": [0.71, 8.75, 0.59], "Al36": [8.69, 1.97, 9.0], "Al37": [1.56, 8.81, 8.38], "Al42": [5.06, 6.45, 7.04], "Al43": [8.52, 5.34, 4.67], "O44": [8.32, 8.86, 7.11], "O45": [3.08, 8.65, 4.04], "O47": [4.94, 7.85, 0.53], "O49": [2.49, 1.7, 3.7], "O50": [1.55, 4.09, 2.96], "O51": [4.36, 4.75, 7.51], "O52": [2.55, 3.83, 5.33], "O53": [7.98, 3.65, 9.14], "O54": [4.82, 5.72, 5.32], "O56": [7.17, 5.54, 3.51], "O58": [6.81, 6.14, 7.75], "O60": [0.86, 0.08, 0.85], "O61": [8.51, 7.04, 4.85], "O62": [8.94, 1.84, 7.21], "O63": [3.25, 1.73, 6.54], "O64": [9.87, 4.77, 3.75], "O70": [10.71, 7.5, 10.11], "O72": [3.17, 7.5, 6.03], "O73": [3.62, 6.4, 2.72], "O77": [9.58, 8.9, 1.08], "O79": [1.67, 6.24, 4.4], "O80": [1.76, 4.67, 8.66], "O83": [0.32, 2.67, 5.43], "O84": [1.62, 8.34, 2.03], "O85": [5.85, 8.08, 6.67], "O86": [1.59, 0.07, 5.39], "O88": [11.11, 6.37, 1.86], "O89": [0.62, 4.37, 0.32], "O90": [8.63, 0.68, 2.66], "O93": [9.03, 1.16, 0.15], "O95": [4.41, 3.12, 2.26], "O97": [7.11, 3.38, 2.22], "O98": [9.98, 2.95, 1.82], "O101": [5.66, 5.11, 0.88], "O104": [8.87, 5.3, 0.86], "O105": [3.1, 9.54, 7.68], "O106": [3.64, 3.78, 10.01], "O108": [2.19, 9.01, 10.01], "O109": [10.94, 10.1, 7.83], "Ce110": [1.98, -0.28, 3.03]}}, {"charge": "0", "unpaired_electrons": 1, "carriers": "on or beside the defect", "lowest_of_the_charges_tried_at_fermi_levels": "above 2.55 eV", "formation_energy_in_r2scan_ev": 0.47, "bonds_of_the_added_Ce": "O at 2.18, O at 2.24, O at 2.30, O at 2.34, O at 2.46, O at 2.52 Å", "atoms_with_most_spin": [{"atom": "Ce110", "spin": 0.99}], "other_minima": [{"uncorrected_energy_over_this_in_hse06_ev": 0.29, "unpaired_electrons": 1}], "unpaired_electrons_tried_in_either_method": [1], "starts": {"HSE06": 2, "r²SCAN": 13}, "largest_force_ev_per_angstrom": 0.048, "relaxed_positions_of_atoms_that_moved_over_0.15_angstrom": {"Al1": [0.04, 1.68, 0.63], "Al2": [10.63, 4.66, 2.13], "Al4": [9.14, 7.23, 0.51], "Al9": [1.27, 6.06, 0.46], "Al10": [4.16, 4.17, 5.87], "Al11": [7.26, 5.22, 1.77], "Al12": [8.58, 2.48, 2.69], "Al15": [1.91, 7.01, 2.95], "Al16": [2.67, 2.87, 2.47], "Al20": [8.22, 10.69, 7.12], "Al23": [5.08, 3.38, 0.56], "Al24": [4.33, 6.34, 1.16], "Al25": [4.07, 6.99, 4.38], "Al31": [4.18, 8.57, 9.45], "Al35": [0.71, 8.77, 0.5], "Al36": [8.67, 2.0, 9.0], "Al37": [1.6, 8.81, 8.33], "Al38": [7.99, 4.91, 7.84], "Al42": [4.99, 6.49, 7.01], "Al43": [8.51, 5.34, 4.69], "O44": [8.32, 8.86, 7.13], "O45": [2.89, 8.47, 4.06], "O47": [4.94, 7.85, 0.56], "O49": [2.61, 1.73, 3.75], "O50": [1.53, 4.03, 3.0], "O51": [4.35, 4.78, 7.51], "O52": [2.54, 3.84, 5.39], "O53": [7.98, 3.67, 9.15], "O54": [4.86, 5.69, 5.29], "O56": [7.18, 5.55, 3.51], "O58": [6.79, 6.15, 7.74], "O60": [0.83, 0.09, 0.69], "O61": [8.5, 7.04, 4.87], "O62": [8.93, 1.84, 7.21], "O63": [3.27, 1.74, 6.53], "O64": [9.85, 4.74, 3.78], "O69": [6.01, 9.01, 9.12], "O70": [10.71, 7.47, 10.13], "O71": [4.18, 6.97, 8.62], "O72": [3.25, 7.44, 6.09], "O73": [3.62, 6.37, 2.73], "O74": [10.37, 2.84, 9.5], "O77": [9.58, 8.93, 1.04], "O79": [1.69, 6.19, 4.43], "O83": [0.33, 2.66, 5.44], "O84": [1.69, 8.3, 1.85], "O85": [5.86, 8.1, 6.67], "O86": [1.57, 0.1, 5.42], "O88": [11.14, 6.39, 1.99], "O89": [0.63, 4.43, 0.34], "O90": [8.65, 0.69, 2.66], "O93": [8.99, 1.22, 0.15], "O95": [4.43, 3.14, 2.24], "O97": [7.12, 3.39, 2.23], "O98": [9.98, 2.97, 1.81], "O101": [5.67, 5.11, 0.88], "O102": [6.08, 1.06, 3.15], "O104": [8.87, 5.33, 0.87], "O105": [3.09, 9.56, 7.6], "O106": [3.66, 3.78, 10.01], "O108": [2.24, 8.98, 9.94], "O109": [10.92, 10.07, 7.86], "Ce110": [1.82, -0.22, 2.99]}}, {"charge": "−1", "unpaired_electrons": 2, "carriers": "on or beside the defect", "formation_energy_in_r2scan_ev": 5.18, "correction_included_in_hse06_ev": -0.02, "bonds_of_the_added_Ce": "O at 2.26, O at 2.34, O at 2.51, O at 2.60, O at 2.66, O at 2.98, O at 3.11 Å", "atoms_with_most_spin": [{"atom": "Ce110", "spin": 1.55}], "other_minima": [{"uncorrected_energy_over_this_in_hse06_ev": 0.15, "unpaired_electrons": 2}], "unpaired_electrons_tried_in_either_method": [2], "starts": {"HSE06": 2, "r²SCAN": 16}, "largest_force_ev_per_angstrom": 0.038, "relaxed_positions_of_atoms_that_moved_over_0.15_angstrom": {"Al1": [0.09, 1.58, 0.55], "Al4": [9.29, 7.36, 0.68], "Al5": [10.82, 10.27, 6.39], "Al7": [6.71, 8.21, 0.38], "Al11": [7.2, 5.03, 1.8], "Al12": [8.7, 2.65, 2.92], "Al13": [2.65, 0.67, 10.71], "Al17": [4.95, 1.25, 6.03], "Al20": [8.17, 10.68, 7.09], "Al24": [4.29, 6.3, 1.27], "Al28": [2.96, 9.46, 5.53], "Al31": [4.18, 8.5, 9.59], "Al35": [0.89, 8.74, 0.43], "Al36": [8.72, 1.95, 8.94], "Al37": [1.65, 8.72, 8.3], "O44": [8.31, 8.85, 7.14], "O45": [2.36, 9.08, 3.87], "O47": [5.0, 7.77, 0.64], "O49": [2.23, 1.72, 3.69], "O52": [2.64, 3.96, 5.22], "O53": [8.04, 3.6, 8.99], "O55": [3.72, 0.31, 1.6], "O60": [1.01, 0.03, 0.62], "O65": [6.92, 9.9, 1.03], "O66": [7.42, 0.7, 8.64], "O69": [6.03, 8.98, 9.2], "O70": [10.74, 7.53, 10.05], "O71": [4.2, 6.91, 8.66], "O77": [9.77, 9.07, 1.17], "O81": [2.85, 5.98, 10.76], "O83": [0.33, 2.96, 5.48], "O86": [1.32, 0.36, 5.57], "O87": [7.59, 7.34, 1.76], "O90": [8.59, 0.77, 2.67], "O91": [5.04, 1.11, 7.78], "O93": [9.08, 1.1, 0.02], "O96": [1.43, 7.13, 7.63], "O97": [7.05, 3.3, 2.4], "O98": [10.06, 2.77, 1.79], "O104": [8.65, 4.84, 0.81], "O105": [2.93, 9.6, 7.4], "O106": [3.61, 3.72, 10.05], "O108": [2.36, 8.73, 9.86], "O109": [10.89, 9.96, 8.06], "Ce110": [0.57, 0.15, 3.19]}}]}